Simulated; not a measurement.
{"formula": "V3S4", "space_group": "P6_3/m", "property": "magnetic ordering temperature, exchange couplings and magnons", "method": {"name": "r²SCAN linear response, with a classical Monte Carlo", "program": "The DFT code and UppASD 6.0.2"}, "notes": ["These values belong to the calculated collinear order, which may well not be the real one, and another order would have others.", "The spins are turned slightly, with all the electrons free to relax, and the energy is mapped on E = −Σ J e·e over pairs of unit vectors, so a positive J favours parallel spins.", "The response is on a k-mesh of 64 points, with 292 empty bands and a smearing of 0.05 eV.", "The model leaves out anisotropy, which can hold a collinear order against a small gain.", "The Curie–Weiss temperature is much rougher than an ordering temperature, and can have the wrong sign where couplings compete.", "A coupling's neighbours are the number of such pairs that an atom of its first site has, on average.", "The remaining notes are on the crystal's structure and ground state.", "A real form can lie above another if it is made at high pressure or temperature. DFT can also misrank two forms, as r²SCAN puts rutile above anatase, and hcp Co above bcc.", "r²SCAN can give a metal moments that are too large, or that the real one lacks, and can choose the wrong order.", "r²SCAN's large moments on V made several metals' volumes over 5% too large in our tests."], "caution": "Some of these results are doubtful; see the notes after them.", "structure": {"cell": {"a": 9.297, "c": 3.442}, "sites": [["V", "6h", 0.4857, 0.1306, 0.25], ["S", "2c", "1/3", "2/3", 0.25], ["S", "6h", 0.3551, 0.3091, 0.25]], "relaxed_in": "r²SCAN", "starting_structure": "a measured one from the Crystallography Open Database"}, "values": {"neel_temperature_K": null, "mean_field_temperature_K": null, "curie_weiss_temperature_K": -637, "model_keeps_the_order": false, "magnon_bandwidth_meV": null, "mean_spins_with_what_they_induce_μB": {"V": 1.87}, "chief_couplings": [{"pair": "V–V", "distance_Å": 3.1, "neighbours": 4, "spins": "58% opposed", "J_meV": {"from": -120.4, "to": 22.6}}, {"pair": "V–V", "distance_Å": 3.44, "neighbours": 0.667, "spins": "opposed", "J_meV": -14.9}, {"pair": "V–V", "distance_Å": 3.44, "neighbours": 1.33, "spins": "opposed", "J_meV": -10.1}, {"pair": "V–V", "distance_Å": 4.4, "neighbours": 4, "spins": "half opposed", "J_meV": {"from": -11.7, "to": 1.6}}, {"pair": "V–V", "distance_Å": 4.63, "neighbours": 4, "spins": "33% opposed", "J_meV": {"from": -2.8, "to": 2.6}}, {"pair": "V–V", "distance_Å": 5.76, "neighbours": 6, "spins": "half opposed", "J_meV": {"from": -3.6, "to": 1.9}}, {"pair": "V–V", "distance_Å": 6.56, "neighbours": 0.667, "spins": "opposed", "J_meV": -2.7}, {"pair": "V–V", "distance_Å": 6.56, "neighbours": 3.33, "spins": "40% opposed", "J_meV": -1.0}]}, "ground_state": {"method": "r²SCAN", "program": "dft", "energy_above_hull_meV_per_atom": 47, "magnetic_order": "antiferromagnetic"}, "notes_on_the_results": {"notes": ["In this calculation it is a metal.", "All of one atom's couplings add up to: V +189 meV. In such a sum each counts as positive where it favours this order. The model fades them out between 7 and 14 Å, and each sum is of the faded ones, though the chief couplings are given whole. Pairs that the crystal's symmetry relates have different couplings in this order, which no Heisenberg model would give. The order also strains the cell, so the pairs' lengths differ from those listed by up to 0.08 Å. The couplings are therefore averaged for all but the magnons, and then add up to: V +40.5 meV. In the model, parallel spins lie 103 meV per spin above this order, with the structure held.", "Cooled in UppASD, the model ends in a spiral or canted state, 12 meV per spin below this order. That gain is 37.2% of the cooled state's energy. In that state the V–V pairs at 3.10 Å that are parallel in this order have a mean cosine of −0.50, and the V–V pairs at 3.10 Å that are opposed in this order have a mean cosine of −0.50.", "In a classical Monte Carlo (UppASD) the cooled state orders at 56 K, against 250 K in mean field. Since that state isn't the collinear order that was calculated, neither of its temperatures is given as a value. Couplings from small turns may not hold so far from the calculated order, so they suggest only that turning some spins would lower it. Many other orders have almost the same energy, and the order in which the simulated sample began may only be frozen in, so the Monte Carlo's figure is an upper bound.", "The remaining notes are on the crystal's structure and ground state.", "Its volume ends 8% larger than in the measured structure from which it began, which is beyond the usual error.", "The crystal lies 47 meV per atom above another structure of this formula, a measured one (COD 1537894) in space group C2/m.", "A non-collinear magnetic order, of which none was calculated, is likely to be lower.", "In its magnetic order, a distortion strains the crystal by up to 0.8% and shifts atoms by up to 0.04 Å, which is averaged out in the structure that is given.", "The ground state's bands, in r²SCAN, touch or overlap only slightly, and that functional can close a real gap."]}, "run_times": {"this_property": ["r²SCAN single point (28 atoms, 36 k-points, spin-polarised, light settings): 30 s on 16 vCPUs (AMD EPYC).", "r²SCAN single point with exchange couplings (28 atoms, 64 k-points, spin-polarised): 46 min on 32 vCPUs (Intel Xeon).", "UppASD, classical Heisenberg Monte Carlo temperature scan with the model's ground state and spin waves (12 spins and 1,650 couplings per cell, supercells of some thousands of spins): 44 s on 16 vCPUs (AMD EPYC).", "Together these used 25 vCPU-hours."]}}